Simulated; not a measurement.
{"formula": "BaSr2ZrO5", "space_group": "Immm", "property": "elastic stiffness", "method": {"name": "r²SCAN, from the stresses under strains of about 1% with the atoms relaxed, at 0 K", "program": "dft", "known_error": "In our tests of r²SCAN on semiconductors and insulators without moments, the bulk modulus was typically 6% from the measured one (167 crystals), and the shear modulus 4%, mostly too high (57)."}, "notes": ["The constants are the independent ones, in Voigt's notation, with x along a and y in the plane of a and b.", "The first three moduli are a polycrystal's, as Hill's means of Reuss's and Voigt's bounds, and they give the sound speeds and the Debye temperature. The hydrostatic bulk modulus is a single crystal's, in the limit of zero pressure. The minimum conductivity is Cahill's estimate of what vibrations alone would carry in the same solid fully disordered, at high temperature, and isn't the crystal's.", "An elastically stable crystal can still have unstable vibrations.", "The remaining notes are on the crystal's structure and ground state.", "The gap in r²SCAN is typically 20 to 30% too narrow, by our tests."], "structure": {"cell": {"a": 4.08, "b": 6.102, "c": 11.984}, "sites": [["Ba", "2a", 0, 0, 0], ["Sr", "4j", 0.5, 0, 0.2838], ["Zr", "2c", 0.5, 0.5, 0], ["O", "2d", 0.5, 0, 0.5], ["O", "8l", 0, 0.2381, 0.3708]], "relaxed_in": "r²SCAN", "starting_structure": "a calculated one from the Alexandria database"}, "values": {"bulk_modulus_GPa": 110, "shear_modulus_GPa": 53.3, "young_modulus_GPa": 138, "poisson_ratio": 0.29, "elastically_stable": true, "elastic_constants_GPa": {"C11": 239, "C12": 41.1, "C13": 67.5, "C22": 195, "C23": 57.7, "C33": 225, "C44": 52.4, "C55": 60.7, "C66": 21.5}, "density_g_per_cm3": 5.38, "hydrostatic_bulk_modulus_GPa": 109, "bulk_modulus_bounds_GPa": [109, 110], "shear_modulus_bounds_GPa": [46.9, 59.8], "universal_anisotropy_index": 1.4, "bulk_over_shear_modulus": 2.05, "young_moduli_along_x_y_z_GPa": [216, 177, 195], "linear_compressibilities_along_x_y_z_per_TPa": [2.79, 3.77, 2.64], "longitudinal_sound_speed_km_per_s": 5.79, "transverse_sound_speed_km_per_s": 3.15, "mean_sound_speed_km_per_s": 3.51, "debye_temperature_K": 410, "minimum_lattice_thermal_conductivity_W_per_m_K": 1.0}, "ground_state": {"method": "r²SCAN", "program": "dft", "energy_above_hull_meV_per_atom": 58, "magnetic_order": "none"}, "run_times": {"this_property": ["r²SCAN relaxation in a fixed cell for the elastic constants, 6 runs (9 atoms, 128 k-points): from 9 s to 12 s (both of those: 4 steps) on 16 vCPUs, summing to 64 s.", "r²SCAN relaxation in a fixed cell for the elastic constants (9 atoms, 128 k-points, 3 steps): 21 s on 4 vCPUs (AMD EPYC).", "Together these used 18 vCPU-minutes."]}}